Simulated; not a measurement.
{"property": "core-level binding energies and their shifts (XPS)", "surface": "bare 4H-SiC(11-20)", "species": "PH3 (phosphine), after a reaction on the surface. It is split into PH2 (bonded to the surface's C) and H (bonded to the surface's Si). Within the adsorbate 1 P–H bond opened.", "structure_from": "r²SCAN+rVV10 in our DFT code relaxed it, after a search with a learned potential. That search was for the whole adsorbate and met this product on the way, so other products may lie lower, and the barrier to it wasn't calculated. In that functional it lies at -2.64 eV from the clean slab and the free adsorbate.", "series": ["Core levels of the products of the adsorption of the hydrides of Si, P, S and Cl on bare 4H-SiC(11-20), changing the element", "Core levels of the products of the adsorption of PH3 on the bare nonpolar faces of hexagonal semiconductors, changing the compound"], "slab": "The slab was cut from the bulk crystal, with 7 atomic layers and a bare, relaxed back. The lowest 3 are held. The best arrangements from annealing with the learned potential PET-MAD-S were at most 0.01 eV lower in DFT. Here its cell has 56 Si, 56 C, P and 3 H in all, on 1.07 nm², which makes 0.93 of the added species per nm².", "definition": "A binding energy is the energy that takes one electron out of that atom's core shell, with the other electrons relaxed and the nuclei held, as in the main line of an X-ray photoelectron spectrum (XPS). It counts from the clean face's vacuum level, with the substrate's own lines held where they are on the clean face, as spectra are aligned in practice. A measured spectrum counts from the sample's Fermi level, and so lies several eV lower, so it's the distances between the lines here, the substrate's included, that compare with one. A shift is this line less the other, so that a positive one is a higher binding energy. Its initial-state part is the change in the depth of the shell's Kohn–Sham level without a hole, and its final-state part is the rest, which is negative where the hole is better screened. Satellites, multiplets and vibrations are left out.", "method": "Plane-wave PAW DFT in VASP 6.6.1, in r²SCAN, HSE06 and PBEsol, all on that one structure, with a cutoff of 450 eV, real-space projectors, Gaussian smearing of 0.05 eV, a shifted 2×2 mesh, and the Coulomb kernel cut off across the vacuum. The PAW files are Si_GW, C, P_GW and H. Each energy is the difference of two self-consistent total energies, with and without the hole (ΔSCF). The hole is spherical and has no spin, and the rest of the core is frozen. The runs have no spin. The electron leaves the slab. Our own classical correction turns the thin slab, with a hole in every cell, into a thick solid with one hole. It treats the hole as a charge in a layered dielectric (after Komsa and Pasquarello, Phys. Rev. Lett. 110, 095505, 2013), whose permittivity is the slab's own answer to a field in r²SCAN. With a hole the bands' fillings are held, with few or no empty bands, so VASP's warnings of too few bands and of their order are expected. The energy is minimised until a step gains under 3 meV, or for at most 16 steps (twice, if those still gain over 30), in PBEsol from the ground state's orbitals, and then in each other functional from the last one's. That aims at the state which grows out of the ground state, though where the hole pulls an empty level down, electrons can drift into it. HSE06 took one point of that mesh, plus r²SCAN's change from there to the whole mesh. Charges are Bader's, from critic2, and count the hole's own. They're only a rough guide to a shift, since a hole makes its atom's basin swell, and the border between two atoms of one element moves easily. So a species' gain of Bader electrons overstates what the hole draws from the slab, most of all where its atom is bonded to the surface. A bond here is a distance within about 0.4 Å of the sum of two covalent radii.", "scale": "The calculation gives only differences, so each functional is made to match one measured line of each element, which no shift depends on: P 2p3/2 at 137.04 eV in PH3 gas (our estimate from the 136.87 eV of Perry et al., 1974, on a later calibration); C 1s at 290.84 eV in CH4 gas (as given by Wang and Chong, 2025); Si 2p3/2 at 107.1 eV in SiH4 gas (our estimate from the 107.3 eV that Ozaki et al., 2016 give for Si 2p, which we take for the doublet's centre).", "known_errors": "Our lab check was on bare and ended faces of Si, Ge, diamond and SiC, small organic molecules on Si and Ge, and bare III–V faces. r²SCAN missed 31 measured shifts between two lines of one element in one sample by 0.12 eV on average, or 25% of their mean size (HSE06 by 0.12 eV and PBEsol by 0.14 eV), and by 0.6 at most, and had the right sign in 24 of the 25 of 0.2 eV or more. It missed 6 distances between lines of unlike elements by 0.17 eV on average, or 0.06% (HSE06 by 0.16 eV and PBEsol by 0.24 eV), and by 0.3 at most. In a change of those from one species or surface to another it missed by 0.23 eV, or 25% of the changes' mean size. That met our own marks. It had no case like this one, with such a species on this sort of substrate, so these values' errors may be larger. On the molecules by which we chose the PAW files, r²SCAN's shifts differed on average from those of all-electron PySCF, whose whole core relaxes, by 0.25 eV for P (7%; 6 molecules; 0.10 eV in the final-state part alone), 0.05 eV for C (1%; 10 molecules; 0.03 eV in the final-state part alone) and 0.18 eV for Si (7%; 6 molecules; 0.11 eV in the final-state part alone). In tests on a few insulators and semiconductors, a line moved by 0.03 eV on average and 0.16 at most with the holes twice as far apart, at the same coverage (21 holes, in PBEsol); by 0.03 eV on average and 0.10 at most with a thicker slab (9 holes, in PBEsol); by 0.01 eV on average and 0.08 at most with a finer k-mesh (15 holes, in PBEsol); by 0.03 eV on average and 0.13 at most with a cutoff of 600 eV and exact projectors (9 holes, in r²SCAN). Between our thin slabs of one compound, the distance of the substrate's own lines from each other varies by up to about 0.4 eV (0.7 in SrTiO₃). No shift of a surface species from a free molecule was checked against measurements, and such a one also has the error of the face's vacuum level. The lines are for this coverage, and include the field of the species in the other cells. In three PBEsol tests outside metals, a quarter of the coverage moved a line by 0.14 to 0.37 eV, or 14 to 27% of the species' change to the vacuum level. A line also depends on its structure: bonds 0.02 Å shorter moved one molecule's Hf 4f by 0.22 eV.", "substrate": {"about": "Its own lines are of a hole on one atom near the clean slab's middle, which is only 5 Å under its outermost atoms, moved by their initial-state shifts to the mean of that element's atoms there.", "binding_energy_eV": {"Si 2p3/2": {"r²SCAN": 105.53, "HSE06": 105.56, "PBEsol": 105.57}, "C 1s": {"r²SCAN": 287.81, "HSE06": 287.9, "PBEsol": 288.1}}, "standard_deviation_of_those_atoms'_levels_in_r²SCAN_eV": {"Si": 0.1, "C": 0.08}, "electronic_permittivity_in_the_slab's_middle_in_r²SCAN": 7.4, "change_of_the_vacuum_level_from_the_clean_face's_in_r²SCAN_eV": -0.53}, "lines": [{"line": "P 2p3/2", "atom": "P1", "which_is": "P in PH2, bonded to 2 H, and to C of the surface", "atoms_like_it_with_itself": 1, "bond_lengths_ang": {"H": [1.42, 1.42], "surface C": [1.83]}, "height_over_the_clean_face's_outermost_heavy_atom_ang": 1.2, "binding_energy_eV": {"r²SCAN": 136.6, "HSE06": 136.65, "PBEsol": 136.51}, "shifts": [{"from": "free PH3's P bonded to 3 H", "eV": {"r²SCAN": -0.44, "HSE06": -0.39, "PBEsol": -0.53}, "initial-state_part_in_r²SCAN_eV": 2.42, "final-state_part_in_r²SCAN_eV": -2.86}], "in_r²SCAN": {"bader_charge_without_and_with_the_hole_e": [1.44, 0.22], "species'_gain_of_bader_electrons_with_the_hole": 1.03, "correction_for_the_hole's_images_already_included_eV": 2.95}}, {"line": "C 1s", "atom": "C2", "which_is": "surface C bonded to 3 Si, and to P of the species", "atoms_like_it_with_itself": 1, "bond_lengths_ang": {"Si": [1.87, 1.92, 1.94], "species P": [1.83]}, "height_over_the_clean_face's_outermost_heavy_atom_ang": 0.0, "binding_energy_eV": {"r²SCAN": 289.14, "HSE06": 289.24, "PBEsol": 289.35}, "shifts": [{"from": "the substrate's own line", "eV": {"r²SCAN": 1.33, "HSE06": 1.34, "PBEsol": 1.25}, "initial-state_part_in_r²SCAN_eV": 1.27, "final-state_part_in_r²SCAN_eV": 0.06}], "in_r²SCAN": {"bader_charge_without_and_with_the_hole_e": [-2.48, -2.26], "correction_for_the_hole's_images_already_included_eV": 2.82}}, {"line": "Si 2p3/2", "atom": "Si3", "which_is": "surface Si bonded to H and 3 C", "atoms_like_it_with_itself": 1, "bond_lengths_ang": {"H": [1.48], "C": [1.82, 1.89, 1.92]}, "height_over_the_clean_face's_outermost_heavy_atom_ang": 0.0, "binding_energy_eV": {"r²SCAN": 105.39, "HSE06": 105.4, "PBEsol": 105.4}, "shifts": [{"from": "the substrate's own line", "eV": {"r²SCAN": -0.15, "HSE06": -0.16, "PBEsol": -0.16}, "initial-state_part_in_r²SCAN_eV": -0.42, "final-state_part_in_r²SCAN_eV": 0.27}], "in_r²SCAN": {"bader_charge_without_and_with_the_hole_e": [2.73, 1.81], "correction_for_the_hole's_images_already_included_eV": 2.82}}], "agreement_of_the_functionals": {"shifts_whose_sign_they_agree_on": 3, "shifts_whose_sign_they_disagree_on": 0, "their_mean_span": "0.08 eV, or 13% of the shifts' mean size"}, "clean_face's_top_atoms'_binding_energies_in_r²SCAN_eV": ["C bonded to 3 Si, 0.0 Å deep: 287.25", "Si bonded to 3 C, 0.3 Å deep: 105.29", "Si bonded to 4 C, 1.5 Å deep: 105.42", "C bonded to 4 Si, 1.5 Å deep: 287.97"], "structure": {"about": "In Å, with z along the outward normal. The atoms with lines are numbered, and the rest of the species and the slab's nearest atoms follow.", "cell_ang": [[10.652, 0.0, 0.0], [0.0, 10.068, 0.0], [0.0, 0.0, 22.0]], "atoms": ["P1 0.00 0.00 0.00", "C2 1.31 0.38 -1.22", "Si3 1.37 2.29 -1.22", "H 0.33 -1.26 0.57", "H 0.26 0.84 1.11", "H 2.11 2.63 0.02", "C -0.35 2.88 -1.31", "Si 2.98 -0.42 -1.45", "C 2.30 2.83 -2.77", "Si 0.50 -0.30 -2.85", "Si -2.16 -0.37 -1.37", "Si -0.23 4.62 -1.48", "Si 1.55 -2.98 -1.48", "Si 2.30 -5.35 -2.72", "C -1.23 0.34 -2.83", "Si -1.24 2.22 -2.76", "C 1.37 -4.70 -1.24", "Si 4.07 2.23 -2.74", "Si 1.41 2.22 -4.32", "C 0.51 -2.18 -2.79", "C 3.11 -2.14 -1.31", "C 1.44 0.33 -4.33", "C 4.07 0.35 -2.73", "C -2.13 -2.16 -1.29"]}, "run_times": ["the ground state of a slab in VASP, in PBEsol and then r²SCAN, with its answer to a field (116 atoms): 558 s on 16 vCPUs (Intel Xeon).", "the ground state of a slab in VASP, in PBEsol and then r²SCAN and then HSE06 (116 atoms): 759 s on 16 vCPUs (AMD EPYC).", "a core hole of a slab in VASP, in PBEsol and then r²SCAN, 3 runs (116 atoms): 237 to 443 s each on 16 vCPUs (AMD EPYC, Intel Xeon).", "a core hole of a slab in VASP, in PBEsol and then r²SCAN and then HSE06, 3 runs (116 atoms): 530 to 659 s each on 16 vCPUs (AMD EPYC, Intel Xeon)."]}